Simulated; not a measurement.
{"material": "CsCu4S3", "space_group": "P4/mmm (123)", "method": "Plane-wave PAW DFT in our DFT code, on a perfect, fully ordered crystal, which may really be disordered, or stable only at another pressure or temperature. The main method, r²SCAN, relaxed it at 0 K within its space group, and searched its primitive cell for a lower electronic or magnetic state. Its Fermi surface is in r²SCAN, PBEsol, LAK (the meta-GGA of Lebeda, Aschebrock and Kümmel), HSE06 and r²SCAN with spin–orbit coupling, all from that structure and any moments, with no further search. Spin–orbit coupling is left out unless it's named. The interpolated bands were cut into sheets at a row of energies, for a thermal mean at 295 K, and Chambers's formula was summed over the electrons' semiclassical orbits on them, without magnetic breakdown. Except in any section on phonons, the scattering isn't calculated. Every state is assumed to have either the same mean free path λ or the same relaxation time, whose size then cancels from the weak-field Hall coefficient. The Hall tensors for assumed scattering in r²SCAN, PBEsol, LAK, HSE06 and r²SCAN with spin–orbit coupling, at 295 and 0 K, and any bands' parts of them, come instead from further runs, in which our own code summed the weak-field limit of Chambers's formula over the sheets' triangles, with no orbits. Those sheets were cut at the usual accuracy. In PBEsol that sum took a denser row of energies, since its terms change sharply with energy.", "definitions": "The Hall tensor R is that of E = (R B) × J, and is negative for electrons. Its mean is a third of its trace. The Hall density is 1/|eR|, from that mean, and counts the carriers only for a single round pocket. ρλ is the resistivity times an equal path, and its mean is that of the mean conductivity. The Hall mobility is the size of the mean R over the mean resistivity, so in an anisotropic metal it mixes directions. It's left out where the anisotropy is extreme, or puts it above the mobility for every choice of axes. The ballistic conductance is per area of the named plane. x lies along a, y in the plane of a and b, and z at right angles to both.", "tests": "Our tests, as shares of a Hall tensor's largest component (or of 0.5e-10 m³/C, if that is more), for assumed scattering: in the main method, finer meshes and sheets moved about 4,000 metals' tensors at 0 K by a median 0.3%, about one in 100 by over 10%, and the worst by 56%. Our own sum over the triangles stands in for the orbits where the usual sheets failed, where ρλ differs over tenfold between directions, or where the tensors at 0 and 295 K lie very far apart. In PBEsol, VASP with BoltzTraP2 repeated 131 cells of up to 8 atoms within a median 2.5% for equal paths and 5% for equal times, though a tenth were over about 20% off, and the worst 73%. The finer settings moved the mean transverse magnetoresistance at 100 T nm by a median 0.3% of itself and up to 20%, where it's over 0.001%. HSE06's k-mesh is twice as coarse as the others', and neither it nor the phonons' meshes were tested.", "lab_check": "Our Hall coefficients missed their lab check, which was fixed beforehand for equal paths. In 15 nonmagnetic compounds at room temperature, two of them silicides and none an aluminide, the main method's differed from the measured ones by a median 59%, with one sign wrong, and 5 of 14 elements' signs were wrong too. For equal times the compounds' differed by 57%, with no sign wrong. With the phonons' own scattering they differed by 39%, with no sign wrong, in the 14 that gave a value. Most of the measurements are of films or were read off figures, and three doubtful ones were left out. Other studies of three of our worst misses, which we looked for only afterwards, differ from those used by up to tenfold and lie nearer to ours, so these figures may overstate our errors up to twofold.", "series": ["Crystals in P4/mmm with 4 Cu, 1+2 S and 1 X in the primitive cell: Hall coefficients"], "doubts": ["Some of these results are doubtful; see the notes after them."], "with_the_phonons'_scattering": "Its phonons weren't calculated, so its stability is unchecked too.", "Hall_coefficient_at_295_K_for_assumed_scattering_1e-10_m3_C": {"r²SCAN": {"equal_mean_free_paths": {"field along a": 4.25, "field along c": 7.81, "mean": 5.44}, "equal_relaxation_times": {"field along a": 4.94, "field along c": 6.22, "mean": 5.37}}, "PBEsol": {"equal_mean_free_paths": {"field along a": 5.01, "field along c": 7.44, "mean": 5.82}, "equal_relaxation_times": {"field along a": 4.25, "field along c": 5.41, "mean": 4.63}}, "LAK": {"equal_mean_free_paths": {"field along a": 4.21, "field along c": 7.95, "mean": 5.46}, "equal_relaxation_times": {"field along a": 5.32, "field along c": 6.51, "mean": 5.72}}, "HSE06": {"equal_mean_free_paths": {"field along a": 3.72, "field along c": 8.39, "mean": 5.28}, "equal_relaxation_times": {"field along a": 0.577, "field along c": 7.19, "mean": 2.78}}, "r²SCAN with spin–orbit coupling": {"equal_mean_free_paths": {"field along a": 4.46, "field along c": 7.99, "mean": 5.64}, "equal_relaxation_times": {"field along a": 4.48, "field along c": 6.28, "mean": 5.08}}}, "its_mean_for_equal_paths": {"sign": "All 5 methods with a value have it positive, though they share that assumption.", "range_across_methods_1e-10_m3_C": 0.54, "as_percent_of_their_mean_size": 9.8}, "from_that_mean": {"r²SCAN": {"sign": "as of holes", "Hall_density_1e22_per_cm3": 1.15, "Hall_density_per_atom": 0.216, "Hall_mobility_for_each_nm_of_path_cm2_V_s": 1.77}, "PBEsol": {"sign": "as of holes", "Hall_density_1e22_per_cm3": 1.07, "Hall_density_per_atom": 0.202, "Hall_mobility_for_each_nm_of_path_cm2_V_s": 1.95}, "LAK": {"sign": "as of holes", "Hall_density_1e22_per_cm3": 1.14, "Hall_density_per_atom": 0.216, "Hall_mobility_for_each_nm_of_path_cm2_V_s": 1.76}, "HSE06": {"sign": "as of holes", "Hall_density_1e22_per_cm3": 1.18, "Hall_density_per_atom": 0.223}, "r²SCAN with spin–orbit coupling": {"sign": "as of holes", "Hall_density_1e22_per_cm3": 1.11, "Hall_density_per_atom": 0.209, "Hall_mobility_for_each_nm_of_path_cm2_V_s": 1.81}}, "by_band_in_r²SCAN_for_equal_paths": {"about": "The bands near the Fermi level, upwards in energy, but for those with next to no part. Two that a screw axis sticks together on a face of the zone count as one.", "bands": [{"percent_of_the_conductivity": 23.7, "part_of_the_mean_Hall_coefficient_1e-10_m3_C": 2.19}, {"percent_of_the_conductivity": 33.4, "part_of_the_mean_Hall_coefficient_1e-10_m3_C": 2.2}, {"percent_of_the_conductivity": 42.8, "part_of_the_mean_Hall_coefficient_1e-10_m3_C": 1.05}]}, "magnetoresistance": {"about": "The rise of the resistivity in a field, in % and to no finer than 0.001, for equal paths. It depends only on the field times the path. A mean is over fields and currents along x, y and z. These values have no lab check.", "transverse_mean": {"r²SCAN": {"100 T nm": 1.4, "1000 T nm": 45.0}, "PBEsol": {"100 T nm": 1.4, "1000 T nm": 46.0}, "LAK": {"100 T nm": 1.4, "1000 T nm": 46.0}, "HSE06": {"100 T nm": 1.1, "1000 T nm": 43.0}, "r²SCAN with spin–orbit coupling": {"100 T nm": 1.1, "1000 T nm": 42.0}}, "longitudinal_mean": {"r²SCAN": {"100 T nm": 0.42, "1000 T nm": 7.1}, "PBEsol": {"100 T nm": 0.41, "1000 T nm": 6.6}, "LAK": {"100 T nm": 0.41, "1000 T nm": 7.3}, "HSE06": {"100 T nm": 0.97, "1000 T nm": 21.0}, "r²SCAN with spin–orbit coupling": {"100 T nm": 0.27, "1000 T nm": 6.0}}, "in_r²SCAN_at_100_T_nm": {"field along x": {"current along x": 0.069, "current along y": 0.12, "current along z": 3.2}, "field along y": {"current along x": 0.12, "current along y": 0.069, "current along z": 3.2}, "field along z": {"current along x": 0.9, "current along y": 0.9, "current along z": 1.1}}}, "Fermi_surface": {"r²SCAN": {"rho_lambda_1e-16_ohm_m2": {"along a": 21.6, "along c": 213.0, "mean": 30.8}, "mean_speed_1e5_m_s": 2.53, "ballistic_conductance_1e15_S_m2": {"(001)": 0.0638, "(100)": 0.306, "(110)": 0.292, "(101)": 0.287, "(111)": 0.282}}, "PBEsol": {"rho_lambda_1e-16_ohm_m2": {"along a": 21.4, "along c": 148.0, "mean": 29.9}, "mean_speed_1e5_m_s": 2.52, "ballistic_conductance_1e15_S_m2": {"(001)": 0.0774, "(100)": 0.31, "(110)": 0.297, "(101)": 0.292, "(111)": 0.288}}, "LAK": {"rho_lambda_1e-16_ohm_m2": {"along a": 21.7, "along c": 231.0, "mean": 31.1}, "mean_speed_1e5_m_s": 2.43, "ballistic_conductance_1e15_S_m2": {"(001)": 0.0611, "(100)": 0.305, "(110)": 0.289, "(101)": 0.285, "(111)": 0.279}}, "HSE06": {"rho_lambda_1e-16_ohm_m2": {"along a": 21.7, "along c": 509.0, "mean": 31.9}, "mean_speed_1e5_m_s": 3.48, "ballistic_conductance_1e15_S_m2": {"(001)": 0.0457, "(100)": 0.3, "(110)": 0.29, "(101)": 0.279, "(111)": 0.279}}, "r²SCAN with spin–orbit coupling": {"rho_lambda_1e-16_ohm_m2": {"along a": 21.8, "along c": 232.0, "mean": 31.2}, "mean_speed_1e5_m_s": 2.45, "ballistic_conductance_1e15_S_m2": {"(001)": 0.0593, "(100)": 0.306, "(110)": 0.283, "(101)": 0.286, "(111)": 0.274}}}, "at_0_K": {"Hall_coefficient_1e-10_m3_C": {"r²SCAN": {"equal_mean_free_paths": {"field along a": -3.42, "field along c": 7.62, "mean": 0.259}, "equal_relaxation_times": {"field along a": 5.73, "field along c": 6.62, "mean": 6.03}}}, "largest_change_of_a_component_with_finer_meshes_and_sheets_in_r²SCAN": {"equal_mean_free_paths": {"1e-10_m3_C": 0.021, "percent_of_the_largest_component": 0.3}, "equal_relaxation_times": {"1e-10_m3_C": 0.006, "percent_of_the_largest_component": 0.1}}}, "copper_calculated_likewise": {"Hall_coefficient_at_295_K_1e-10_m3_C": {"with_the_phonons'_scattering": {"r²SCAN": -0.399, "PBEsol": -0.389, "RPBE": -0.477}, "equal_mean_free_paths": {"r²SCAN": -0.357, "PBEsol": -0.358, "LAK": -0.35, "HSE06": -0.375}, "equal_relaxation_times": {"r²SCAN": -0.452, "PBEsol": -0.453, "LAK": -0.444, "HSE06": -0.472}}, "transverse_magnetoresistance_at_100_T_nm_percent": {"r²SCAN": 0.027, "PBEsol": 0.027, "LAK": 0.027, "HSE06": 0.028}}, "structure_in_r²SCAN": {"conventional_cell": {"lengths_A": [3.9426, 3.9426, 9.7052], "angles_deg": [90.0, 90.0, 90.0]}, "primitive_vectors_A": [[3.9426, 0.0, 0.0], [0.0, 3.9426, 0.0], [0.0, 0.0, 9.7052]], "fractional_sites": [["Cs", 0.0, 0.0, 0.0], ["Cu", 0.0, 0.5, 0.3523], ["Cu", 0.5, 0.0, 0.3523], ["Cu", 0.0, 0.5, 0.6477], ["Cu", 0.5, 0.0, 0.6477], ["S", 0.0, 0.0, 0.5], ["S", 0.5, 0.5, 0.231], ["S", 0.5, 0.5, 0.769]]}, "notes_on_the_results": {"doubts": ["In HSE06 the program warned of a possible lower state, with a gap or unpaired spins, though true metals can get that warning too. None was searched for.", "In r²SCAN its ρλ differs 9.9-fold between directions, so a polycrystal's Hall coefficient can lie far from this mean.", "In HSE06 it conducts so poorly in some direction that the Hall components with the current or the Hall voltage along it, and so their mean, may be numerically unsure.", "In r²SCAN, LAK and r²SCAN with spin–orbit coupling the Hall tensor's terms change sharply with energy, which our row of energies may not resolve, so at 295 K it may be 10% off or more."]}, "run_times": ["r²SCAN relaxation of the crystal, with a search for lower electronic states, in our DFT code (8 atoms): 114 s on 32 vCPUs (Intel Xeon).", "r²SCAN Fermi sheets at 295 K, with their orbits in a magnetic field, in our DFT code (8 atoms): 86 s on 16 vCPUs (Intel Xeon).", "r²SCAN Fermi sheets at 0 K, with their orbits in a magnetic field, in our DFT code, 2 runs (8 atoms): 12 to 39 s each on 16 vCPUs (AMD EPYC, AMD EPYC 9755).", "PBEsol Fermi sheets at 295 K, with their orbits in a magnetic field, in our DFT code (8 atoms): 52 s on 16 vCPUs (AMD EPYC).", "LAK Fermi sheets at 295 K, with their orbits in a magnetic field, in our DFT code (8 atoms): 93 s on 16 vCPUs (Intel Xeon).", "HSE06 Fermi sheets at 295 K, with their orbits in a magnetic field, in our DFT code (8 atoms): 83 s on 16 vCPUs (Intel Xeon).", "r²SCAN with spin–orbit coupling Fermi sheets at 295 K, with their orbits in a magnetic field, in our DFT code (8 atoms): 129 s on 16 vCPUs (Intel Xeon).", "r²SCAN Fermi sheets at 295 K, for the sum over their triangles, in our DFT code (8 atoms): 89 s on 16 vCPUs (Intel Xeon).", "PBEsol Fermi sheets at 295 K, for the sum over their triangles, in our DFT code, 2 runs (8 atoms): 34 to 314 s each on 16 vCPUs (AMD EPYC, Intel Xeon).", "LAK Fermi sheets at 295 K, for the sum over their triangles, in our DFT code (8 atoms): 129 s on 16 vCPUs (Intel Xeon).", "HSE06 Fermi sheets at 295 K, for the sum over their triangles, in our DFT code (8 atoms): 118 s on 16 vCPUs (AMD EPYC).", "r²SCAN with spin–orbit coupling Fermi sheets at 295 K, for the sum over their triangles, in our DFT code (8 atoms): 96 s on 16 vCPUs (AMD EPYC).", "r²SCAN Fermi sheets at 0 K, for the sum over their triangles, in our DFT code (8 atoms): 43 s on 16 vCPUs (Intel Xeon)."]}